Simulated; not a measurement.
{"formula": "CH4Co2O7P2", "space_group": "C2/c", "property": "magnetic ground state among collinear orders", "method": {"name": "r²SCAN+rVV10", "program": "dft", "known_error": "On insulators without a U in our tests, it told rightly whether a magnet has a net moment or is an antiferromagnet in 124 of 135, missed measured ordered moments by 0.4 μB on average, and gave an order to 9 of 22 that really have none. Its competing phases and elements may have used any of our builds. Put on one zero, their energies agreed within 0.13 meV per atom in nine of ten, but about one magnetic run in fifty ended in another state."}, "notes": ["The moments are spins alone, and a site's is that within a sphere whose radius is about 0.4 of its atom's shortest bond.", "A label such as Co1 counts that element's sites, in the structure's order.", "Without a U, the gap in r²SCAN+rVV10 of a compound with moments on an open d shell can be several times too narrow."], "caution": "Some of these results are doubtful; see the notes after them.", "values": {"magnetic_order": "antiferromagnetic", "kind_of_order_is_decided_in_this_method": true, "net_moment_μB_per_formula_unit": 0.0, "site_moments_μB": {"Co1": [2.6, -2.6], "Co2": [2.47, -2.47], "Co3": [2.58, -2.58], "O1": [0.04, -0.04], "O2": [0.06, -0.06], "O4": [0.05, -0.05], "O5": [0.03, -0.03], "O6": [0.06, -0.06], "O7": [0.05, -0.05]}, "list_of_orders": [{"order": "the ground state's order (spins opposed in none of the Co1–Co3 pairs at 3.21 Å, none of the Co2–Co3 pairs at 3.55 Å and all of the Co2–Co2 pairs at 4.45 Å)", "energy_meV_per_magnetic_atom": -2.8}, {"order": "spins opposed in none of the Co1–Co3 pairs at 3.21 Å, half of the Co2–Co3 pairs at 3.55 Å and all of the Co2–Co2 pairs at 4.45 Å", "energy_meV_per_magnetic_atom": -2.0}, {"order": "spins opposed in 1/4 of the Co1–Co3 pairs at 3.21 Å, 1/4 of the Co2–Co3 pairs at 3.55 Å and all of the Co2–Co2 pairs at 4.45 Å", "energy_meV_per_magnetic_atom": -1.6}, {"order": "spins opposed in all of the Co1–Co3 pairs at 3.21 Å, none of the Co2–Co3 pairs at 3.55 Å and all of the Co2–Co2 pairs at 4.45 Å", "energy_meV_per_magnetic_atom": -1.1}, {"order": "parallel spins", "energy_meV_per_magnetic_atom": 0}]}, "structure": {"cell": {"a": 18.742, "b": 8.201, "c": 8.863, "beta": 106.86}, "sites": [["Co", "4c", 0.25, 0.25, 0], ["Co", "4e", 0, 0.5263, 0.25], ["Co", "8f", 0.1844, 0.3876, 0.4339], ["H", "8f", 0.0672, 0.3031, 0.5415], ["H", "8f", 0.0616, 0.0739, 0.1771], ["H", "8f", 0.0926, 0.0402, 0.0089], ["H", "8f", 0.1438, 0.2309, 0.6489], ["C", "8f", 0.1037, 0.1081, 0.1194], ["P", "8f", 0.0931, 0.3222, 0.0749], ["P", "8f", 0.1946, 0.0438, 0.243], ["O", "8f", 0.0199, 0.3439, 0.9429], ["O", "8f", 0.0883, 0.4085, 0.2278], ["O", "8f", 0.1177, 0.272, 0.5414], ["O", "8f", 0.1592, 0.3825, 0.0235], ["O", "8f", 0.1843, 0.1248, 0.8065], ["O", "8f", 0.2217, 0.1708, 0.3731], ["O", "8f", 0.2467, 0.0427, 0.1377]], "relaxed_in": "r²SCAN+rVV10", "starting_structure": "a measured one from the Crystallography Open Database"}, "ground_state": {"method": "r²SCAN+rVV10", "program": "dft", "energy_above_hull_meV_per_atom": 37}, "notes_on_the_results": {"notes": ["By their coarse meshes of k-points, the list's energies can be several meV off.", "Spins are parallel out to 3.55 Å, and opposed in all of the Co2–Co2 pairs at 4.45 Å and in all of the Co1–Co3 pairs at 4.51 Å. The spins form alternating (1 0 −1) layers, 4.4 Å apart.", "This is the lowest state found from 53 collinear starts. The list's distances and energies, per Co, are from rougher runs with fewer k-points, on the structure relaxed from parallel spins. With the full k-points, and relaxed only where that promised a gain, this state lies 2.8 meV per Co below parallel spins. Relaxing this order promised next to no gain, so its structure is the one to which the parallel start relaxed. The list leaves out further states, from −1.4 up."]}}